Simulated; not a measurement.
{"formula": "MgPt", "space_group": "P4/mmm", "property": "optical response and colour of a metal", "method": {"name": "r²SCAN", "program": "dft", "known_error": "In our tests on 21 metals, its reflectance near 633 nm missed the measured one by 4 percentage points in the median, but by 19 to 28 in copper, TiN and AuAl₂, and in an earlier test by 38 in VN."}, "notes": ["The spectrum is that of independent particles, without local fields or spin–orbit coupling. The free electrons' damping isn't calculated, but taken as 0.1 eV. The transitions between bands are smeared by 0.1 eV, and their lifetimes, which would smooth peaks and dips, are left out.", "A reflectance is a flat surface's at normal incidence, and the colour is that of its mirror reflection in daylight. They and ε are means over polarisations. The film is free-standing and has that mean ε, and the sunlight is AM1.5G. The sphere is far smaller than the wavelength, and a value for a range is a mean over photon energy.", "The lowest plasmon is taken as the first energy at which ε₁ rises through zero with an ε₂ under 2, or under 5 if that zero is sharp. The strongest peak of energy loss can lie far higher. Over 8 eV ε₁ often grazes zero, so the plasmon can be many eV wide, and another zero could have counted. Its energy hasn't been tested against measurement."], "values": {"unscreened_plasma_energy_of_free_electrons_eV": 7.43, "least_unscreened_plasma_energy_over_polarisations_eV": 6.28, "polarisation_of_plasmon_and_onset": "across c", "lowest_plasmon_eV": 15.65, "interband_onset_eV": null, "reflectance_percent": {"450 nm": 64, "550 nm": 69, "633 nm": 70, "650 nm": 71}, "permittivity_at_633_nm": {"ε1": -14, "ε2": 16}, "interband_ε2": {"0.5 eV": 36, "0.75 eV": 25, "1 eV": 21, "1.25 eV": 19, "1.5 eV": 19, "2 eV": 15, "3 eV": 7.5, "5 eV": 4.8}, "plasmonic_quality_−ε1/ε2_at_633_nm": 0.84, "colour_CIELAB": {"L*": 86, "a*": 1, "b*": 4, "C*": 4}, "sunlight_absorbed_by_an_opaque_piece_percent": 26, "daylight_through_a_10_nm_film_percent": 29, "width_of_hyperbolic_range_eV": 0.0, "absorption_of_a_small_sphere_in_water_um2_per_um3": {"400 to 700 nm": 21, "700 to 1350 nm": 3.5}, "mean_interband_ε2_from_800_to_2500_nm": 23}, "structure": {"cell": {"a": 3.207, "c": 3.006}, "sites": [["Mg", "1a", 0, 0, 0], ["Pt", "1d", 0.5, 0.5, 0.5]], "relaxed_in": "r²SCAN", "starting_structure": "a calculated one from the Open Quantum Materials Database"}, "ground_state": {"method": "r²SCAN", "program": "dft", "energy_above_hull_meV_per_atom": 23, "magnetic_order": "none"}, "notes_on_the_results": {"notes": ["The free electrons' plasma energy is 7.43 eV (7.9 across c and 6.3 along c). The plasmon is given for light polarised across c, where the crystal conducts best. That polarisation's ε₁ first rises through zero at 6.68 eV, but with an ε₂ of 2.6 that is too damped to count as a plasmon. With such a loss a zero counts only if its width is under a fifth of its energy, and this one's width is 3.10 eV. The lowest zero that is sharp, or has little loss, is the plasmon at 15.65 eV.", "For light polarised across c, the ε₂ of the transitions between bands is already over 1 at 0.3 eV, the lowest energy that is looked at, so no onset is given. A clear window, in which it stays under 1 just above the plasmon, is looked for only where the plasmon lies under 5 eV.", "At 633 nm, depending on the polarisation, it reflects 73% across c and 66% along c, a contrast of 7 points.", "The absorption of a small sphere of it in water has no strong, clear peak between 0.5 and 5 eV, but rises to 90 μm² per μm³ by 5 eV. The sphere's plasmon needs ε₁ near −3.5 and a small ε₂.", "From 6.69 eV to 7.12 eV, ε₁ is negative for one polarisation and positive for another. But to count as hyperbolic it has to be larger in size than ε₂ in both, and no such range is 0.05 eV wide. Within that stretch it comes nearest at 6.85 eV, where ε is 0.26 + 2.5i across c and −0.30 + 2.9i along c.", "The remaining notes are on the crystal's structure and ground state.", "The crystal's relaxation began in space group Pmma with 4 atoms in the primitive cell, and ended within 0.03 Å of the higher symmetry of space group P4/mmm.", "The crystal lies 23 meV per atom above another structure of this formula, one built by analogy with a form of PtZn, in space group P4/mmm too, with much the same sites."]}, "run_times": {"this_property": ["r²SCAN single point with independent-particle optics (2 atoms, 1,936 k-points, 968-point k-mesh for the optics, 31 bands, k·p interpolation between the k-points): 21 s on 4 vCPUs (AMD EPYC)."]}}